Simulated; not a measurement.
{"formula": "SrZnGe2", "space_group": "Cmcm", "property": "orbital make-up of the electronic states", "method": {"name": "r²SCAN, with Löwdin's projections of the states", "program": "our DFT code", "known_error": "In our tests on 61 crystals, our DFT code and VASP agreed within 0.05 eV on a centre and 1 point on a share nine times in ten, but another choice of orbitals often changes a share by 10 to 60% of itself, and typically moves a centre by 0.1 eV, or by 0.3 for an early metal's d and 0.7 for a metal's p."}, "notes": ["Our DFT code projects the states on free atoms' orbitals, made orthogonal by Löwdin's method, and our own script averages over energy, so counts and shares are approximate.", "A shell's centre is the mean energy of the middle 80% of its filled states, over all its element's atoms, and its marks are the means around their 10% and 90% points. Its count includes its share of the bonds, so a formally empty shell has one too.", "In our tests against measurement (in arXiv:1505.05245 and arXiv:2007.11150), r²SCAN put the d states of Zn and Cd 1.6 to 3.2 eV too high.", "Energies are from the Fermi level, and states are counted down to −17 eV. A shell may have gaps between its marks, so its centre is a mean and needn't be a level. Weight in a distant band can pull a mark far out, and the centre too.", "Densities of states are of both spins, and are converged to about 5%, except beside narrow peaks and in dips. Those at the Fermi level are averaged over about 0.1 eV, so beside a steep edge they take in its tail.", "The rest of the states lies in shells that aren't named, such as most elements' outer s, or in no orbital, as between the atoms. Most metals' empty p shells aren't projected on, so their neighbours' counts and shares take in part of that weight.", "The empty d shell of Sr is projected on for the shares, and not for the counts.", "The d shell of Sr is wide enough to take in part of the neighbours' states, so its weight at the Fermi level can be too high."], "structure": {"cell": {"a": 4.663, "b": 17.783, "c": 4.262}, "sites": [["Sr", "4c", 0, 0.1034, 0.25], ["Zn", "4c", 0, 0.3241, 0.25], ["Ge", "4c", 0, 0.4623, 0.25], ["Ge", "4c", 0, 0.7524, 0.25]], "relaxed_in": "r²SCAN", "starting_structure": "a calculated one from the Alexandria database"}, "values": {"filled_shells": {"Zn 3d": {"electrons_per_atom": 9.9, "centre_eV": -7.89, "lower_mark_eV": -8.3, "upper_mark_eV": -7.5}, "Ge 4s": {"electrons_per_atom": 1.6, "centre_eV": -8.66, "lower_mark_eV": -11.0, "upper_mark_eV": -3.5}, "Ge 4p": {"electrons_per_atom": 3.5, "centre_eV": -2.96, "lower_mark_eV": -7.3, "upper_mark_eV": -0.8}}, "states_at_the_fermi_level_per_eV_per_atom": 0.26, "mean_states_per_eV_per_atom_in_ranges_from_the_fermi_level": {"−1.5 to 0 eV": 0.32, "−0.3 to 0 eV": 0.25, "0 to 0.3 eV": 0.24, "0 to 1.5 eV": 0.32}, "shares_at_the_fermi_level_percent": {"Ge 4p": 60, "Sr 4d": 21, "Ge 4s": 10, "Zn 3d": 1, "the rest": 8}, "states_at_the_fermi_level_per_eV_per_atom_of_its_element": {"Sr 4d": 0.21, "Zn 3d": 0.011, "Ge 4s": 0.053, "Ge 4p": 0.31}}, "ground_state": {"method": "r²SCAN", "program": "our DFT code", "energy_above_hull_meV_per_atom": 20, "magnetic_order": "none"}, "notes_on_the_results": {"notes": ["Within 1.5 eV of the Fermi level the density of states, per eV and atom and averaged over about 0.1 eV, is highest (0.55) at +1.30 eV. Within 1.5 eV of the Fermi level it is lowest (0.24) at +0.30 eV."]}, "run_times": {"this_property": ["Our DFT code, r²SCAN single point with density of states, 2 runs (8 atoms, 8×8×8 k-mesh, 3,600-point k-mesh for the density of states): 36 s each on 16 vCPUs (AMD EPYC).", "Of these, the runs added for the analysis of the shells (methods run: r²SCAN) used 9.6 vCPU-minutes.", "Of these, the runs added for the analysis of the Fermi level (methods run: r²SCAN) used 9.6 vCPU-minutes.", "A calculation may also rest on runs that weren't added for it."]}}